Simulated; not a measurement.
{"formula": "Ac2UNpN6", "space_group": "Fm-3m", "property": "magnetic ground state among collinear orders", "method": {"name": "r²SCAN", "program": "dft", "known_error": "On compounds of Ce, Yb and the actinides in our tests, it told rightly whether a magnet has a net moment or is an antiferromagnet in 29 of 41, and gave moments to 30 of 43 that have no magnetic order."}, "notes": ["The moments are spins alone, and a site's is that within a sphere whose radius is about 0.4 of its atom's shortest bond.", "The values with spin–orbit coupling rest on a further run, with no atom moved and the spins started along c. All the others leave it out. A small change in an actinide's spin doesn't show that the coupling matters little.", "A partly filled 5f shell has several states in r²SCAN, and a calculation can end in one that is up to 0.1 eV per atom above the lowest, with another gap and another ranking of the magnetic orders. In our tests against measurement, r²SCAN bound U₂N₃ too strongly, by 0.12 to 0.15 eV per atom, though it had UN's formation energy right.", "The moments on neptunium are the spins alone, without the orbital moment, which opposes the spin and is usually as large or larger. The real moments on neptunium, and their order, may be quite different, or they may vanish.", "r²SCAN puts the filled 5f levels of neptunium too high and the empty ones too low, so the real gap may be much wider than r²SCAN's.", "The ground state's two gaps alone don't show whether spin–orbit coupling has inverted the bands.", "With spin–orbit coupling a gap in r²SCAN is usually too narrow, unless the bands are inverted, so it needn't be nearer the real one than the gap without."], "caution": "Some of these results are doubtful; see the notes after them.", "structure": {"cell": {"a": 8.579}, "sites": [["Ac", "8c", 0.25, 0.25, 0.25], ["U", "4a", 0, 0, 0], ["Np", "4b", 0.5, 0.5, 0.5], ["N", "24e", 0.2507, 0, 0]], "relaxed_in": "r²SCAN", "starting_structure": "a calculated one from the Alexandria database"}, "values": {"magnetic_order": "ferromagnetic", "kind_of_order_is_decided_in_this_method": false, "net_moment_μB_per_formula_unit": 1.0, "magnetisation_T": 0.074, "site_moments_μB": {"U": -0.09, "Np": 1.11, "N": -0.04}, "with_spin_orbit": {"sizes_of_spin_moments_μB": {"Np": 1.03}, "net_spin_moment_μB_per_formula_unit": 0.95}, "without_it_on_the_same_k_points": {"sizes_of_spin_moments_μB": {"Np": 1.11}, "net_spin_moment_μB_per_formula_unit": 1.0}, "list_of_orders": [{"order": "parallel spins", "energy_meV_per_magnetic_atom": 0}, {"order": "spins opposed in 2/3 of the Np–Np pairs at 6.07 Å", "energy_meV_per_magnetic_atom": 0.4}, {"order": "spins opposed in 7/12 of the Np–Np pairs at 6.07 Å", "energy_meV_per_magnetic_atom": 1.4}, {"order": "spins opposed in half of the Np–Np pairs at 6.07 Å", "energy_meV_per_magnetic_atom": 2.4}]}, "ground_state": {"method": "r²SCAN", "program": "dft", "energy_above_hull_meV_per_atom": 43}, "notes_on_the_results": {"notes": ["By their coarse meshes of k-points, the list's energies can be several meV off.", "The magnetic order is undecided, since the lowest states are too close to rank with confidence. One of them has opposed spins and no net moment, and the values are for another.", "This is the lowest state found from five collinear starts. The list's distances and energies, per Np, are from rougher runs with fewer k-points, on the structure relaxed from parallel spins. With the full k-points, and relaxed only where that promised a gain, the best other state lies 0.5 meV per Np higher. The gap depends on the order: in r²SCAN and on the same k-points, another state, with opposed spins and no net moment, has a gap that is 0.16 eV wider. The list leaves out the state without moments, which lies at +630."]}}